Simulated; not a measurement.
{"formula": "Y2MgGeO6", "space_group": "R-3", "property": "Bader charges", "method": {"name": "r²SCAN, with Bader's analysis of the density", "program": "our DFT code", "known_error": "In our tests on over 100 crystals, our DFT code's and VASP's mean charges of an element differed by 0.01 e in the median, and by about 0.3 e at most, in perchlorates, where our DFT code's match a calculation with all the electrons."}, "notes": ["A Bader charge is not an oxidation state: in a salt it's usually smaller, and in an alloy it also counts how the atoms share the space.", "Our own script averages the atoms' charges, and gives any maximum of the density on a bond between two like atoms of a non-metal or metalloid to those atoms.", "The remaining notes are on the crystal's structure and ground state.", "The gap in r²SCAN is typically 20 to 30% too narrow, by our tests."], "structure": {"cell": {"a": 5.422, "c": 12.884}, "sites": [["Y", "6c", 0, 0, 0.2582], ["Mg", "3a", 0, 0, 0], ["Ge", "3b", 0, 0, 0.5], ["O", "18f", 0.0208, 0.4204, 0.2502]], "relaxed_in": "r²SCAN", "starting_structure": "a calculated one from the Alexandria database"}, "values": {"mean_charges_e": {"Y": 2.24, "Mg": 1.75, "Ge": 2.55, "O": -1.46}, "mean_basin_volumes_Å3": {"Y": 12.5, "Mg": 4.3, "Ge": 5.8, "O": 12.4}}, "ground_state": {"method": "r²SCAN", "program": "our DFT code", "energy_above_hull_meV_per_atom": 52, "magnetic_order": "none"}, "notes_on_the_results": {"notes": ["The remaining notes are on the crystal's structure and ground state.", "The crystal lies 52 meV per atom above another structure of this formula, one from our own calculations in space group P2_1/c."]}, "run_times": {"this_property": ["Our DFT code, r²SCAN single point with Bader charges (10 atoms, 7×7×7 k-mesh): 14 s on 4 vCPUs (AMD EPYC)."]}}